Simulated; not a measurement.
{"material": "amorphous Al₇₈La₁₂Sr₁₀ oxide", "nominal_atomic_percent": {"Al": 31.84, "La": 4.9, "O": 59.18, "Sr": 4.08}, "how_its_cells_were_made": "The learned potential PET-MAD-S 1.6 cooled 6 melts of about 100 atoms (starting temperature 3400 to 3800 K) at 74 to 83 K/ps, with its pressure corrected to DFT's, to 45% of their starting temperature, and then to 300 K in a few ps. VASP, in r²SCAN+rVV10 without spin, then relaxed each glass's atoms and volume at 0 K. Springs kept the hot anions from pairing. So fast a quench leaves more disorder than a real glass has, and the composition may really crystallise or unmix.", "cell": "Number 3 of 6. One cell's values scatter about the glass's.", "atoms_in_the_cell": {"Al": 31, "La": 5, "O": 58, "Sr": 4}, "structure": {"method": "A learned potential's quench, last relaxed in r²SCAN+rVV10 by our DFT code.", "cubic_cell_side_angstrom": 10.623, "positions_angstrom": {"Al": [[3.83, 4.15, 1.25], [3.15, 6.8, 5.27], [9.25, 4.68, 2.08], [1.29, 6.89, 3.18], [3.89, 9.31, 4.45], [8.82, 7.6, 0.35], [9.85, 10.03, 2.41], [5.98, 7.2, 4.3], [3.92, 7.06, 1.63], [8.78, 7.49, 3.33], [4.45, 4.78, 7.29], [9.55, 5.79, 7.24], [9.37, 8.96, 8.44], [0.34, 4.64, 4.37], [2.73, 1.79, 10.46], [1.87, 6.11, 7.9], [2.06, 0.39, 2.35], [4.16, 7.02, 9.54], [4.4, 1.92, 7.79], [7.25, 3.46, 7.5], [10.55, 2.43, 2.17], [4.0, 9.68, 7.61], [3.07, 4.04, 4.6], [7.02, 10.09, 4.18], [1.23, 0.74, 7.9], [7.8, 1.78, 1.87], [1.49, 3.42, 7.2], [2.69, 1.02, 5.4], [5.87, 2.29, 10.35], [7.09, 0.25, 7.43], [8.0, 4.98, 4.91]], "La": [[6.78, 5.18, 0.12], [0.56, 8.97, 5.66], [9.32, 1.63, 5.47], [9.51, 1.97, 9.62], [1.81, 9.11, 10.42]], "O": [[2.67, 1.93, 7.4], [0.38, 5.21, 8.03], [0.15, 2.4, 7.72], [5.14, 6.93, 2.81], [8.87, 8.59, 1.86], [2.47, 10.04, 8.37], [7.97, 1.76, 7.67], [1.06, 0.62, 5.96], [4.69, 7.85, 5.35], [10.45, 7.68, 3.84], [7.72, 9.63, 8.51], [5.39, 3.3, 7.32], [5.09, 5.83, 8.53], [3.54, 10.13, 6.0], [6.92, 1.09, 0.47], [9.09, 5.91, 0.72], [3.59, 4.08, 2.94], [2.55, 3.46, 0.3], [4.11, 8.23, 0.32], [9.45, 1.04, 1.64], [9.68, 10.3, 4.12], [7.42, 8.31, 4.09], [6.98, 3.27, 9.41], [2.38, 6.89, 9.36], [0.87, 9.83, 1.86], [2.14, 7.06, 1.66], [5.35, 9.92, 3.7], [4.02, 5.23, 5.64], [7.86, 3.53, 1.73], [9.84, 3.31, 3.57], [1.21, 1.16, 9.76], [10.23, 3.45, 0.79], [1.43, 1.93, 2.68], [4.76, 8.4, 8.48], [6.75, 6.07, 5.4], [7.23, 7.47, 10.26], [10.37, 10.26, 7.92], [3.71, 2.41, 5.06], [9.7, 5.31, 5.52], [4.29, 5.71, 0.49], [4.34, 1.84, 9.57], [2.5, 8.11, 4.13], [1.93, 5.7, 4.38], [8.28, 5.76, 3.27], [3.18, 0.51, 0.99], [5.3, 3.24, 1.04], [2.76, 4.55, 7.81], [7.7, 3.44, 5.69], [7.31, 1.03, 3.35], [7.47, 10.5, 5.81], [0.25, 5.37, 2.68], [1.37, 3.59, 5.43], [10.03, 8.35, 9.97], [2.11, 7.24, 6.64], [2.89, 0.1, 3.81], [8.08, 5.06, 7.86], [9.44, 7.59, 7.29], [5.33, 0.38, 7.7]], "Sr": [[0.98, 5.32, 0.2], [6.75, 7.34, 7.48], [6.02, 9.53, 10.46], [4.85, 1.72, 3.09]]}}, "density": {"method": "The volume that VASP's r²SCAN+rVV10 gave after the learned potential's quench.", "known_error": "It was 4% from the measured density (root mean square) in 45 oxide glasses and dense films.", "g_per_cm3": 3.89}, "thermal_conductivity": {"method": "Calculated by the harmonic theory of Allen and Feldman, in r²SCAN+rVV10 without spin, by our plane-wave PAW DFT code. That relaxed the cell's atoms again at its volume, to 0.003 eV/Å, and found its force constants by perturbation theory, at 500 eV and Γ. They were interpolated to 4×4×4 wavevectors, with the long-ranged forces of the Born charges. A mode's diffusivity sums its couplings to the others by the heat flux, and we gave that sum's delta function a Gaussian's standard deviation of 1.4 meV, which is four spacings of the lower half of the modes. The modes have Bose–Einstein statistics, and the structure is frozen at every temperature. Anharmonicity, the long free paths of sound waves, any electrons' heat and a film's interfaces are left out.", "known_error": "It usually reads low, and it failed its check on films. For about 55 bulk oxide glasses at room temperature, it gave a median 0.8 of the measured value, and 0.65 to 1.1 for eight in ten. About a quarter of those were measured as diffusivities, which we multiplied by our own heat capacities. For 19 oxide and nitride films the median was 0.8 too, but that range was 0.5 to 1.6, and it predicted the changes between one laboratory's films no better than assuming none. In–Zn and In–Ga–Zn oxides read 0.45 to 0.75, and no oxide of Hf or Zr could be checked. Other temperatures are nearly unchecked, and the cold values can be much lower still, as Si₃N₄'s was at 100 K.", "at_300_k_w_per_m_k": 1.11, "along_x_y_and_z_at_300_k_w_per_m_k": [1.05, 1.23, 1.05], "by_temperature_w_per_m_k": {"100 K": 0.466, "150 K": 0.705, "200 K": 0.884, "250 K": 1.01, "300 K": 1.11, "400 K": 1.23, "500 K": 1.3, "600 K": 1.34}}, "dielectric_response": {"method": "Perturbation theory in r²SCAN+rVV10 by our DFT code, on a shifted 2×2×2 mesh, with the ions' part from the harmonic modes at Γ. One soft mode can dominate that part in a cell.", "known_error": "These weren't themselves checked against measurements. In 356 oxide cells both constants were a median 2% above those of a method in VASP, whose static constant erred by about 25% against measured oxides. That one was 1.6 to 1.8 times too high for five of nine films with much La or Zr, and only 0.4 to 0.6 of the four highest measured constants, those of Nb₂O₅, SrTa₂O₆, LaLuO₃ and a bismuth borate.", "electronic_dielectric_constant": 3.05, "static_dielectric_constant": 12.0, "mean_born_charges_e": {"Al": 2.69, "La": 3.95, "O": -1.95, "Sr": 2.48}}, "run_times": ["r²SCAN+rVV10 relaxation, perturbation theory with a field and Allen–Feldman sums in our DFT code (98 atoms): 339 s on 16 vCPUs (AMD EPYC)."]}